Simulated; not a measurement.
{"formula": "Mg3TiO2(BO3)2", "space_group": "Pmc2_1", "property": "relaxed structure and formation energy", "method": {"name": "r²SCAN", "program": "dft", "known_error": "On oxides and halides in our tests, it missed measured formation enthalpies by 0.07 eV per atom and volumes by 1% on average. Its competing phases and elements may have used any of our builds. Put on one zero, their energies agreed within 0.13 meV per atom in nine of ten, but about one magnetic run in fifty ended in another state."}, "notes": ["A learned potential took the relaxation's first steps, and DFT finished it. No distortion of lower symmetry was looked for, except any that an order of spins or orbitals brings, so the crystal may be unstable against one.", "The hull is built from a list of measured and predicted phases of these elements, in the same method. Most of those were relaxed by a learned potential and then loosely by DFT, which in a few left the potential's cell as it was.", "In our tests the cohesive energies of 22 transition metals missed by 0.4 eV per atom on average, and a compound carries its elements' errors in proportion.", "A label such as Mg1 counts that element's sites, in the structure's order.", "Our list of phases has no other structure of this formula, so none was compared.", "The relaxed crystal is itself among the listed phases, one from the Materials Project.", "The gap in r²SCAN is typically 20 to 30% too narrow, by our tests."], "structure": {"cell": {"a": 3.091, "b": 9.391, "c": 9.288}, "sites": [["Mg", "2a", 0, 0.0697, 0], ["Mg", "2a", 0, 0.3205, 0.4737], ["Mg", "2b", 0.5, 0.4355, 0.2045], ["Ti", "2b", 0.5, 0.184, 0.7091], ["B", "2a", 0, 0.3808, 0.9302], ["B", "2b", 0.5, 0.121, 0.2728], ["O", "2a", 0, 0.1299, 0.6026], ["O", "2a", 0, 0.2464, 0.8582], ["O", "2a", 0, 0.3833, 0.0746], ["O", "2a", 0, 0.4971, 0.3496], ["O", "2b", 0.5, 0.007, 0.8521], ["O", "2b", 0.5, 0.1114, 0.1278], ["O", "2b", 0.5, 0.2501, 0.3427], ["O", "2b", 0.5, 0.3555, 0.6241]], "relaxed_in": "r²SCAN", "before_relaxation": {"source": "a calculated one from the Materials Project", "space_group": "Pmc2_1", "cell": {"a": 3.129, "b": 9.502, "c": 9.388}, "sites": [["Mg", "2a", 0, 0.0677, 0], ["Mg", "2a", 0, 0.3189, 0.4733], ["Mg", "2b", 0.5, 0.4361, 0.2055], ["Ti", "2b", 0.5, 0.1854, 0.7108], ["B", "2a", 0, 0.3818, 0.9316], ["B", "2b", 0.5, 0.1204, 0.2722], ["O", "2a", 0, 0.1307, 0.6056], ["O", "2a", 0, 0.2475, 0.8602], ["O", "2a", 0, 0.385, 0.0751], ["O", "2a", 0, 0.4965, 0.3507], ["O", "2b", 0.5, 0.006, 0.853], ["O", "2b", 0.5, 0.1101, 0.1281], ["O", "2b", 0.5, 0.2497, 0.3415], ["O", "2b", 0.5, 0.3554, 0.6243]]}}, "values": {"formation_energy_eV_per_atom": -2.979, "energy_above_hull_meV_per_atom": 10, "cohesive_energy_eV_per_atom": 6.19, "band_gap_eV": 2.81, "gap_is_direct": false, "least_direct_gap_eV": 2.82, "density_g_per_cm3": 3.33, "volume_Å3_per_atom": 9.63, "magnetic_order": "none", "dimensions_of_bonding": 3, "is_polar": true, "nearest_neighbours_Å": {"B–O": 1.34, "Ti–O": 1.79, "Mg–O": 1.99}, "neighbours": {"Mg1, Mg2 and Mg3": "6 O at 1.99 to 2.16 Å [MgO₆ octahedron, angles 76 to 104°]", "Ti": "6 O at 1.79 to 2.16 Å [TiO₆ octahedron, uneven bonds, angles 79 to 109°; 1 more O at 2.88 Å]", "B1 and B2": "3 O at 1.34 to 1.43 Å", "O1": "2 Ti at 1.90 Å (109° apart) and 2 Mg at 2.10 and 2.15 Å", "O2": "1 B at 1.43 Å, 1 Mg at 2.12 Å and 2 Ti at 2.16 Å", "O3 and O6": "1 B at 1.34 to 1.35 Å and 2 Mg at 1.99 to 2.02 Å", "O4 and O7": "1 B at 1.37 to 1.38 Å and 3 Mg at 2.02 to 2.16 Å", "O5": "1 B at 1.41 Å, 1 Ti at 2.13 Å and 2 Mg at 2.15 Å", "O8": "1 Ti at 1.79 Å and 3 Mg (1 at 2.10 and 2 at 2.11 Å)"}, "shortest_distances_of_other_pairs_Å": {"Mg–Ti": 2.97, "Mg–Mg": 3.09, "Ti–Ti": 3.09}, "lowest_mixture_of_other_formulas": [{"formula": "Mg2B2O5", "space_group": "P2_1/c", "share_of_atoms": 0.643, "formation_energy_eV_per_atom": -2.85, "structure_is_from": "the Materials Project"}, {"formula": "MgTiO3", "space_group": "R-3", "share_of_atoms": 0.357, "formation_energy_eV_per_atom": -3.241, "structure_is_from": "the Materials Project"}], "energy_above_that_mixture_meV_per_atom": 10}, "measured": ["Measured on Mg3TiB2O8 (warwickite, Pnma): density 3.35 g/cm³."], "notes_on_the_results": {"notes": ["Through its 6 O, Mg1 shares edges with 2 Mg and 2 Ti, and corners with 1 Mg (Mg–O–Mg 119°), 2 Ti and 5 B. Through its 6 O, Mg2 shares edges with 4 Mg and 2 Ti, and corners with 3 Mg (Mg–O–Mg 112 to 119°) and 3 B. Through its 6 O, Mg3 shares edges with 4 Mg, and corners with 2 Mg (Mg–O–Mg 112°), 1 Ti and 5 B. Through its 6 O, Ti shares edges with 4 Mg and 2 Ti, and corners with 3 Mg and 3 B. Through its 3 O, B1 shares corners with 6 Mg and 2 Ti. Through its 3 O, B2 shares corners with 7 Mg and 1 Ti.", "The formation energy is relative to hcp Mg, ω-Ti (lower in r²SCAN than its usual form), α-rhombohedral B and O₂ molecules.", "No moments survive from a start with parallel spins.", "The band gap is indirect, from Γ to the zone-boundary point k = (0, 0.5, 0). The least direct gap lies at Γ. Here k is in the reciprocal axes of the conventional cell."]}, "run_times": {"relaxation_and_ground_state": ["The learned potential PET-MAD, first guess at the structure, which DFT may not use (28 atoms): 15 s on 4 vCPUs (AMD EPYC).", "r²SCAN single point (28 atoms, 32 k-points, spin-polarised): 28 s on 4 vCPUs (AMD EPYC).", "r²SCAN single point (28 atoms, 144 k-points): 14 s on 16 vCPUs (AMD EPYC).", "r²SCAN relaxation (28 atoms, 32 k-points, 6 steps): 10 s on 16 vCPUs (AMD EPYC).", "r²SCAN single point with band energies (28 atoms, 32 k-points, bands at 66 k-points): 17 s on 16 vCPUs (AMD EPYC).", "r²SCAN single point with band energies (28 atoms, 32 k-points, bands at 8 k-points): 17 s on 4 vCPUs (AMD EPYC).", "Together these used 15 vCPU-minutes."]}}